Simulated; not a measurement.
{"formula": "Pd8Pt2Ge", "space_group": "C2/m", "property": "plasma frequency and Fermi velocity", "method": {"name": "r²SCAN", "program": "The DFT code and BoltzTraP2 26.3.1", "known_error": "In our tests on 28 metals, its plasma frequencies missed the measured ones by 13% in the median and were mostly too high, most of all in the magnets Fe and FeSn, at 1.7 and 2.6 times the measured."}, "notes": ["BoltzTraP2 interpolated the bands from 15940 irreducible k-points. The sums over the Fermi surface are at 300 K, without spin–orbit coupling. The plasma frequency is Drude's, unscreened. All electrons are taken to have one mean free path λ, which isn't calculated. Correlations that make electrons heavier are left out."], "values": {"plasma_frequency_eV": 3.67, "rms_fermi_velocity_1e5_m_per_s": 2.63, "resistivity_times_mean_free_path_1e-16_ohm_m2": 11.6, "lowest_plasma_frequency_eV": 3.24, "highest_plasma_frequency_eV": 3.89, "resistivity_times_mean_free_path_along_best_axis_1e-16_ohm_m2": 10.4, "resistivity_times_mean_free_path_along_worst_axis_1e-16_ohm_m2": 14.2}, "structure": {"cell": {"a": 14.035, "b": 3.944, "c": 6.119, "beta": 104.97}, "sites": [["Pd", "4i", 0.0893, 0, 0.4419], ["Pd", "4i", 0.1794, 0, 0.9068], ["Pd", "4i", 0.3653, 0, 0.8254], ["Pd", "4i", 0.4558, 0, 0.2706], ["Pt", "4i", 0.2752, 0, 0.3677], ["Ge", "2a", 0, 0, 0]], "relaxed_in": "r²SCAN", "starting_structure": "a calculated one from the Alexandria database"}, "ground_state": {"method": "r²SCAN", "program": "dft", "energy_above_hull_meV_per_atom": 36, "magnetic_order": "none"}, "notes_on_the_results": {"notes": ["The plasma frequency is 3.89 eV at 9° from the normal to the ab plane, 3.84 along b and 3.24 at 9° from a, with a root mean square of 3.67. On their own k-mesh, these sums have 1.11 states per eV and atom at the Fermi level.", "The resistivity times λ is 10.4 × 10⁻¹⁶ Ω m² along b, 10.9 at 9° from the normal to the ab plane and 14.2 at 9° from a, with a harmonic mean of 11.6."]}, "run_times": {"this_property": ["r²SCAN single point with band energies, 41 runs (11 atoms, 315 k-points): from 14 s (bands at 128 k-points) to 62 s (bands at 817 k-points) on 16 vCPUs, summing to 23 min.", "BoltzTraP2, band interpolation and Boltzmann transport, 4 runs (11 atoms): from 5 s (9 bands, 128 irreducible k-points) to 51 s (10 bands, 2,740 irreducible k-points) on 4 vCPUs (AMD EPYC), summing to 76 s.", "BoltzTraP2, band interpolation and Boltzmann transport, 2 runs (11 atoms, 10 bands): 3.0 min (7,352 irreducible k-points) and 14 min (15,940 irreducible k-points) on 32 vCPUs.", "Together these used 15 vCPU-hours."]}}